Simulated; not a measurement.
{"formula": "CsCeCdSe3", "space_group": "Cmcm", "property": "electric field gradients and quadrupole couplings", "method": {"name": "r²SCAN+rVV10", "program": "dft", "known_error": "In our tests on 74 crystals, none a known magnet or with a U, 83 quadrupole couplings lay typically 10% from the measured ones, but small ones can be far off, and in four salts with nearly degenerate d orbitals Fe's Mössbauer splittings were mostly 1.6 to 3 times too large."}, "notes": ["The gradients are for atoms at rest. Vzz is the tensor's principal value of largest size. A coupling is the size of eQVzz/h, for the isotope's tabulated quadrupole moment Q (Stone, IAEA, INDC(NDS)-0833, 2021). A site's number counts its element's sites in the structure's order.", "Spin–orbit coupling is left out, which can move the gradients at and beside Ce. In our tests it moved some heavy elements' by next to nothing, and Bi's in Bi₂Se₃ by over half.", "The gradients are those of the magnetic state, whose order, uneven filling of the orbitals or slight distortion can give a site a gradient or an asymmetry that the structure's symmetry forbids. Where it makes a site's atoms differ, the largest is given. An NQR line leaves out the hyperfine field of that order, which would split it.", "The remaining notes are on the crystal's structure and ground state.", "r²SCAN leaves the 4f electron of trivalent Ce at the Fermi level, which can make an insulator a metal. A partly filled 4f shell has several states in r²SCAN, and a calculation can end in one that is up to 0.1 eV per atom above the lowest.", "r²SCAN+rVV10 can choose the wrong magnetic order, or give one to a crystal that really has none."], "caution": "Some of these results are doubtful; see the notes after them.", "values": {"sites": {"Cs": {"Vzz_1e21_V_per_m2": 3.28, "asymmetry": 0.26, "Vzz_axis": "along a", "isotope": "133Cs", "quadrupole_coupling_size_MHz": 0.272, "highest_NQR_line_MHz": 0.058}, "Ce": {"Vzz_1e21_V_per_m2": null}, "Cd": {"Vzz_1e21_V_per_m2": -7.55, "asymmetry": 0.04}, "Se1": {"Vzz_1e21_V_per_m2": -12.1, "asymmetry": 0.96}, "Se2": {"Vzz_1e21_V_per_m2": 18.5, "asymmetry": 0.0}}}, "structure": {"cell": {"a": 4.396, "b": 15.705, "c": 11.422}, "sites": [["Cs", "4c", 0, 0.2573, 0.25], ["Ce", "4a", 0, 0, 0], ["Cd", "4c", 0, 0.5404, 0.25], ["Se", "4c", 0, 0.9396, 0.25], ["Se", "8f", 0, 0.3761, 0.5527]], "relaxed_in": "r²SCAN+rVV10", "starting_structure": "a measured one from the Crystallography Open Database"}, "ground_state": {"method": "r²SCAN+rVV10", "program": "dft", "energy_above_hull_meV_per_atom": 0, "magnetic_order": "antiferromagnetic"}, "notes_on_the_results": {"notes": ["In 10²¹ V/m², Vzz comes out as +4.92 (asymmetry 0.81) at Ce. That isn't given as a value, since the f shell may be partly filled, and this calculation can't be relied on for which of its orbitals are filled.", "Where the asymmetry is near 1, Vzz's sign and axis say little.", "The remaining notes are on the crystal's structure and ground state.", "Beside the open 4f shell of trivalent Ce, the gap in r²SCAN+rVV10 usually opens at the 4f levels, and one of this size was typically a third of HSE06's in our tests."]}, "run_times": {"this_property": ["r²SCAN+rVV10 single point with electric field gradients (24 atoms, 72 k-points, spin-polarised): 2.0 min on 16 vCPUs (AMD EPYC)."]}}